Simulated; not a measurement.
{"formula": "LaTiO2N", "space_group": "Imma", "property": "band gap", "method": {"name": "HSE06, without phonons or spin–orbit coupling, but for the values that name the coupling", "program": "dft", "known_error": "In our tests on 25 oxides of early transition metals to which it gave 2 to 4 eV, HSE06 missed the measured gap, mostly an edge of absorption, by 0.4 eV on average, and was usually too wide."}, "structure": {"cell": {"a": 5.519, "b": 7.952, "c": 5.571}, "sites": [["La", "4e", 0, 0.25, 0.4988], ["Ti", "4a", 0, 0, 0], ["O", "8g", 0.25, 0.0335, 0.25], ["N", "4e", 0, 0.25, 0.9359]], "relaxed_in": "r²SCAN", "starting_structure": "a calculated one from the Materials Project"}, "values": {"band_gap_eV": 2.06, "gap_type": "direct", "valence_top_at": "Γ", "conduction_bottom_at": "Γ", "least_direct_gap_eV": 2.06, "band_gap_with_spin_orbit_eV": 2.06}, "ground_state": {"method": "r²SCAN", "program": "dft", "energy_above_hull_meV_per_atom": 51, "band_gap_eV": 1.27, "magnetic_order": "none"}, "notes_on_the_results": {"notes": ["Spin–orbit coupling doesn't change the gap in r²SCAN on this structure, and so is taken not to change HSE06's.", "The remaining notes are on the crystal's structure and ground state.", "The crystal lies 51 meV per atom above another structure of this formula, one from the Materials Project in space group I2_12_12_1."]}, "run_times": {"this_property": ["HSE06 single point with band energies (10 atoms, 5×5×5 k-mesh, bands at 6 k-points): 17 s on 16 vCPUs (AMD EPYC).", "r²SCAN+SOC single point with band energies (10 atoms, 72 k-points, with a search for the band edges over many further k-points): 10 s on 16 vCPUs (AMD EPYC).", "Together these used 7.2 vCPU-minutes.", "Of these, the runs added for a study of the band edges with spin–orbit coupling (methods run: r²SCAN+SOC) used 2.7 vCPU-minutes.", "A calculation may also rest on runs that weren't added for it."]}}